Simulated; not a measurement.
{"formula": "PuTiF7", "space_group": "P2_1", "property": "electric field gradients and quadrupole couplings", "method": {"name": "r²SCAN+U (U = 1 eV on Pu and 1.4 eV on Ti)", "program": "dft", "known_error": "In our tests on 74 crystals, none a known magnet or with a U, 83 quadrupole couplings lay typically 10% from the measured ones, but small ones can be far off, and in four salts with nearly degenerate d orbitals Fe's Mössbauer splittings were mostly 1.6 to 3 times too large."}, "notes": ["The gradients are for atoms at rest. Vzz is the tensor's principal value of largest size. A coupling is the size of eQVzz/h, for the isotope's tabulated quadrupole moment Q (Stone, IAEA, INDC(NDS)-0833, 2021). A site's number counts its element's sites in the structure's order.", "Spin–orbit coupling is left out, which can move the gradients at and beside Pu. In our tests it moved some heavy elements' by next to nothing, and Bi's in Bi₂Se₃ by over half.", "The gradients are those of the magnetic state, whose order, uneven filling of the orbitals or slight distortion can give a site a gradient or an asymmetry that the structure's symmetry forbids. Where it makes a site's atoms differ, the largest is given. An NQR line leaves out the hyperfine field of that order, which would split it.", "The remaining notes are on the crystal's structure and ground state.", "With spin–orbit coupling a gap in r²SCAN+U is usually too narrow, so it needn't be nearer the real one than the gap without.", "r²SCAN+U can choose the wrong magnetic order, or give one to a crystal that really has none."], "caution": "Some of these results are doubtful; see the notes after them.", "values": {"sites": {"Pu": {"Vzz_1e21_V_per_m2": null}, "Ti": {"Vzz_1e21_V_per_m2": 0.67, "asymmetry": 0.17, "Vzz_axis": "at 89° to its shortest bond (to F)", "isotope": "49Ti", "quadrupole_coupling_size_MHz": 4.01, "highest_NQR_line_MHz": 0.856}, "F1": {"Vzz_1e21_V_per_m2": 5.31, "asymmetry": 0.68}, "F2": {"Vzz_1e21_V_per_m2": 7.13, "asymmetry": 0.18}, "F3": {"Vzz_1e21_V_per_m2": 7.4, "asymmetry": 0.05}, "F4": {"Vzz_1e21_V_per_m2": 7.52, "asymmetry": 0.1}, "F5": {"Vzz_1e21_V_per_m2": 6.88, "asymmetry": 0.16}, "F6": {"Vzz_1e21_V_per_m2": 7.48, "asymmetry": 0.11}, "F7": {"Vzz_1e21_V_per_m2": 7.32, "asymmetry": 0.08}}}, "structure": {"cell": {"a": 6.086, "b": 5.576, "c": 8.257, "beta": 101.12}, "sites": [["Pu", "2a", 0.1731, 0, 0.1821], ["Ti", "2a", 0.2983, 0.0139, 0.7149], ["F", "2a", 0.0849, 0.6566, 0.0284], ["F", "2a", 0.057, 0.8083, 0.7139], ["F", "2a", 0.11, 0.2811, 0.7141], ["F", "2a", 0.2479, 1.0063, 0.4865], ["F", "2a", 0.3546, 0.0289, 0.9488], ["F", "2a", 0.4641, 0.7299, 0.2875], ["F", "2a", 0.4931, 0.2609, 0.2662]], "relaxed_in": "r²SCAN+U (U = 1 eV on Pu and 1.4 eV on Ti)", "starting_structure": "a guess, made by putting other elements into another crystal's structure, and relaxing or resizing it with learned potentials"}, "ground_state": {"method": "r²SCAN+U", "program": "dft", "energy_above_hull_meV_per_atom": 0, "magnetic_order": "ferromagnetic", "kind_of_order_is_decided_in_this_method": false}, "notes_on_the_results": {"notes": ["In 10²¹ V/m², Vzz comes out as −19.1 (asymmetry 0.82) at Pu. That isn't given as a value, since the f shell may be partly filled, and this calculation can't be relied on for which of its orbitals are filled.", "Where the asymmetry is near 1, Vzz's sign and axis say little.", "The remaining notes are on the crystal's structure and ground state.", "The ground state's moments on plutonium are the spins alone, without the orbital moments that spin–orbit coupling brings. The real moments on plutonium, and their order, may be quite different, or they may vanish.", "The magnetic order is undecided, since the lowest states are too close to rank with confidence.", "The gap depends on the order: in r²SCAN+U and on the same k-points, another state, with opposed spins and no net moment, has a gap that is 0.07 eV wider.", "The electrons with a U may settle in several states, and this is the lowest that a search found in this cell."]}, "run_times": {"this_property": ["r²SCAN+U single point with electric field gradients (18 atoms, 144 k-points, spin-polarised): 2.7 min on 16 vCPUs (Intel Xeon)."]}}